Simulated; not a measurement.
{"formula": "NaSr2LaSe4", "space_group": "P2/m", "property": "refractive index and optical absorption", "method": {"name": "r²SCAN+rVV10 by independent particles, moved to HSE06's gap, without excitons, local fields, phonons or spin–orbit coupling", "program": "dft", "known_error": "In our tests on 54 crystals with direct gaps over 1.2 eV, it missed the refractive index measured below the gap by 3% on average, while Abbe numbers were about a quarter too high, and absorption near the edge was often only half the measured."}, "notes": ["r²SCAN+rVV10 misplaces the f levels of La, so the transitions from or to them are unreliable.", "The onsets share the error of HSE06's gap. In our tests on 150 semiconductors to which it gave 1 to 4 eV, HSE06 missed the measured gap by 0.3 eV on average, and was up to about 1 eV too narrow in ionic ones.", "The remaining notes are on the crystal's structure and ground state.", "The gap in r²SCAN+rVV10 is typically 20 to 30% too narrow, by our tests."], "caution": "Some of these results are doubtful; see the notes after them.", "structure": {"cell": {"a": 7.48, "b": 4.383, "c": 7.514, "beta": 108.89}, "sites": [["Na", "1a", 0, 0, 0], ["Sr", "1f", 0, 0.5, 0.5], ["Sr", "1g", 0.5, 0, 0.5], ["La", "1e", 0.5, 0.5, 0], ["Se", "2m", 0.255, 0, 0.7595], ["Se", "2n", 0.2556, 0.5, 0.2452]], "relaxed_in": "r²SCAN+rVV10", "starting_structure": "a calculated one from the Alexandria database"}, "values": {"refractive_index_at_long_wavelengths": 2.28, "electronic_permittivity": 5.21, "refractive_index_at_589_nm": 2.43, "refractive_index_at_589_nm_by_polarisation": {"at 44° from a": 2.39, "along b": 2.42, "at 25° from c": 2.48}, "birefringence_at_long_wavelengths": 0.075, "birefringence_at_589_nm": 0.094, "abbe_number": null, "onset_of_direct_absorption_at_1_per_μm_eV": 3.12, "onset_above_band_gap_eV": 0.89, "onset_of_direct_absorption_at_10_per_μm_eV": 3.37, "direct_absorption_at_589_nm_per_μm": 0, "efficiency_of_an_ideal_solar_cell_0.5_μm_thick_by_direct_absorption_percent": 3.3}, "ground_state": {"method": "r²SCAN+rVV10", "program": "dft", "energy_above_hull_meV_per_atom": 25, "magnetic_order": "none"}, "notes_on_the_results": {"notes": ["Every transition is moved up by 0.41 eV, which makes the least direct gap 2.24 eV, as in HSE06. That is also its band gap.", "The transition across r²SCAN+rVV10's least direct gap, at Γ, is weak: its Kane energy 2|p|²/m is 0.02 eV, as a mean over polarisations. That is summed over the 2 transitions within about 0.03 eV of the lowest. The first transition at that point whose mean Kane energy is 1 eV or more lies 0.93 eV higher.", "Direct absorption that is under 1 per μm, but can still matter in a thick piece, begins at the least direct gap of 2.24 eV.", "Some polarisation reaches 1 per μm at 3.09 eV, and at 3.29 eV all of them do, a spread of 0.20 eV. The first polarisation lies at 54° from a and the last at 35° from c, 90° apart.", "Up to 9 eV, the mean ε₂, smoothed by 0.1 eV, has peaks of 5.8 at 4.6 eV and 8.2 at 6.5 eV.", "The mean index rises by 0.1362 from 656 to 486 nm, for an Abbe number of 10.5, which doesn't count, since the crystal absorbs at or near those wavelengths.", "Sunlight (AM1.5G) offers 9.9 mA/cm² above the band gap of 2.24 eV, of which a film 500 nm thick on a mirror, with no reflection at its front, absorbs 1.9. With only the radiative loss of a perfect absorber with that gap, a film's efficiency would be 3.3%.", "Spin–orbit coupling, which is left out, narrows the least direct gap by 0.13 eV, and may move the onsets by as much."]}, "run_times": {"this_property": ["HSE06 single point with band energies (8 atoms, 48 k-points, bands at 5 k-points): 21 s on 16 vCPUs (Intel Xeon).", "r²SCAN+rVV10 single point with independent-particle optics (8 atoms, 80 k-points, 116 bands, k·p interpolation between the k-points): 44 s on 4 vCPUs (AMD EPYC).", "r²SCAN+rVV10 single point with independent-particle optics (8 atoms, 80 k-points, 1 k-point for the optics, 38 empty bands): 18 s on 4 vCPUs (AMD EPYC).", "Together these used 9.7 vCPU-minutes."]}}